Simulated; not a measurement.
{"material": "amorphous Y₀.₈Sr₀.₂O₁.₀₂N₀.₂₅ on GaN", "family": "amorphous insulators on GaN and silicon carbide", "design": {"channel": "GaN", "host": "Y", "guest": "Sr", "share": 0.2, "nitrogen": 0.2}, "what": "one periodic stack of partly crystallised Y₀.₈Sr₀.₂O₁.₀₂N₀.₂₅ and GaN(0001), with two interfaces", "formula": "Ga120Sr9Y37H18N133O54", "method": "Quenched from the melt with the learned potential PET-MAD, and partly relaxed in r²SCAN with the channel's inner planes held. The barriers use this stack's line-up, HSE06 edges for the channel, and dielectric-dependent PBE0 edges for the vibrating glass. The channel is two mirrored halves, whose backs are capped with hydrogen and face each other across a gap.", "check_against_measurements": {"summary": "Barriers for holes were compared with 18 photoemission values from three groups, mostly of simple oxides on GaN. A change of insulator within one group's values was 0.63 eV off, against 1.03 eV for predicting no change, but among the metal oxides alone it was hardly better than predicting no change. Barriers for electrons failed the same check (1.6 eV off, no better than no change), and oxynitrides, the interface's own dipole and the other properties are unchecked.", "properties": {"barrier for holes": {"bar": "missed, with an error in a change of 0.63 eV, where 0.5 was allowed and predicting no change gives 1.03", "least_change_taken_as_resolved": "0.65 eV"}}, "failed": {"barrier for electrons": "an error in a change of 1.63 eV, against a bar of 0.50 and 1.60 for predicting no change"}}, "known_limit": "Against 12 measured cases on GaN and SiC, ten of this method's conduction edges were within about 0.8 eV, as often high as low. MgO's was about 3 eV too low, and that of an oxide of Al and Ti 1.5 eV too high. So a change in the barrier for electrons between insulators was no better than predicting none.", "caveats": ["By our own rule, a cell is partly crystallised if its cations' strongest Bragg peak is over half a perfect crystal's. Glassy ones have 0.15 to 0.4 of it, and some lie between.", "The hybrid's gaps of these glasses can miss those of real films by about 2 eV either way. Silica's is 9.9 eV against a measured 8.9 (Afanas'ev and Stesmans, 2000), and MgO's barriers on GaN are 2.3 eV for holes and 0.1 for electrons, against a measured 1.2 and 2.8 (Supardan and colleagues, 2019)."], "quench_ps": 13.8, "partly_crystallised": true, "strongest_bragg_peak_of_the_cations": 0.586, "barriers_ev": {"electrons": 0.871, "holes": -0.419}, "r2scan_gap_at_one_k_point_ev": 1.429, "largest_force_left_ev_angstrom": 0.14, "structure_from_learned_potential": {"lattice_angstrom": [[9.567, 5.524, 0.0], [-9.567, 5.524, 0.0], [0.0, 0.0, 48.085]], "sites_fractional": [["Ga", 0.0084, 0.5149, 0.5846], ["Ga", 0.1735, 0.8385, 0.576], ["Ga", 0.0172, 0.0071, 0.5846], ["Ga", 0.1626, 0.3374, 0.5856], ["Ga", 0.3515, 0.6688, 0.5866], ["Ga", 0.3467, 0.1932, 0.5856], ["Ga", 0.4853, 0.4797, 0.5842], ["Ga", 0.6685, 0.8467, 0.5861], ["Ga", 0.4891, 0.9987, 0.5872], ["Ga", 0.6807, 0.3355, 0.5841], ["Ga", 0.8205, 0.6661, 0.5838], ["Ga", 0.8332, 0.165, 0.5742], ["N", 0.1808, 0.6729, 0.5705], ["N", 0.3323, 0.0146, 0.57], ["N", 0.1721, 0.1769, 0.5706], ["N", 0.3285, 0.4959, 0.5699], ["N", 0.5028, 0.8411, 0.5707], ["N", 0.5181, 0.337, 0.5682], ["N", 0.6541, 0.6679, 0.5719], ["N", 0.8451, 0.0017, 0.5702], ["N", 0.6627, 0.1608, 0.5703], ["N", 0.84, 0.5088, 0.5706], ["N", 0.9981, 0.831, 0.571], ["N", 0.9978, 0.3409, 0.5704], ["Ga", 0.1693, 0.6656, 0.5292], ["Ga", 0.3359, 0.0046, 0.5292], ["Ga", 0.1682, 0.1686, 0.5301], ["Ga", 0.333, 0.4997, 0.5298], ["Ga", 0.5, 0.8341, 0.5305], ["Ga", 0.5019, 0.3339, 0.5289], ["Ga", 0.6634, 0.6664, 0.5305], ["Ga", 0.8343, 0.9969, 0.5288], ["Ga", 0.6628, 0.1658, 0.529], ["Ga", 0.8337, 0.5009, 0.5299], ["Ga", 0.998, 0.8327, 0.5292], ["Ga", 0.0028, 0.3367, 0.5289], ["N", 0.0, 0.5, 0.5162], ["N", 0.1667, 0.8333, 0.5162], ["N", 0.0, 0.0, 0.5162], ["N", 0.1667, 0.3333, 0.5162], ["N", 0.3333, 0.6667, 0.5162], ["N", 0.3333, 0.1667, 0.5162], ["N", 0.5, 0.5, 0.5162], ["N", 0.6667, 0.8333, 0.5162], ["N", 0.5, 0.0, 0.5162], ["N", 0.6667, 0.3333, 0.5162], ["N", 0.8333, 0.6667, 0.5162], ["N", 0.8333, 0.1667, 0.5162], ["Ga", 0.0, 0.5, 0.4755], ["Ga", 0.1667, 0.8333, 0.4755], ["Ga", 0.0, 0.0, 0.4755], ["Ga", 0.1667, 0.3333, 0.4755], ["Ga", 0.3333, 0.6667, 0.4755], ["Ga", 0.3333, 0.1667, 0.4755], ["Ga", 0.5, 0.5, 0.4755], ["Ga", 0.6667, 0.8333, 0.4755], ["Ga", 0.5, 0.0, 0.4755], ["Ga", 0.6667, 0.3333, 0.4755], ["Ga", 0.8333, 0.6667, 0.4755], ["Ga", 0.8333, 0.1667, 0.4755], ["N", 0.1667, 0.6667, 0.4622], ["N", 0.3333, 1.0, 0.4622], ["N", 0.1667, 0.1667, 0.4622], ["N", 0.3333, 0.5, 0.4622], ["N", 0.5, 0.8333, 0.4622], ["N", 0.5, 0.3333, 0.4622], ["N", 0.6667, 0.6667, 0.4622], ["N", 0.8333, 1.0, 0.4622], ["N", 0.6667, 0.1667, 0.4622], ["N", 0.8333, 0.5, 0.4622], ["N", 0.0, 0.8333, 0.4622], ["N", 1.0, 0.3333, 0.4622], ["Ga", 0.1667, 0.6667, 0.4215], ["Ga", 0.3333, 1.0, 0.4215], ["Ga", 0.1667, 0.1667, 0.4215], ["Ga", 0.3333, 0.5, 0.4215], ["Ga", 0.5, 0.8333, 0.4215], ["Ga", 0.5, 0.3333, 0.4215], ["Ga", 0.6667, 0.6667, 0.4215], ["Ga", 0.8333, 1.0, 0.4215], ["Ga", 0.6667, 0.1667, 0.4215], ["Ga", 0.8333, 0.5, 0.4215], ["Ga", 0.0, 0.8333, 0.4215], ["Ga", 1.0, 0.3333, 0.4215], ["N", 0.0, 0.5, 0.4082], ["N", 0.1667, 0.8333, 0.4082], ["N", 0.0, 0.0, 0.4082], ["N", 0.1667, 0.3333, 0.4082], ["N", 0.3333, 0.6667, 0.4082], ["N", 0.3333, 0.1667, 0.4082], ["N", 0.5, 0.5, 0.4082], ["N", 0.6667, 0.8333, 0.4082], ["N", 0.5, 0.0, 0.4082], ["N", 0.6667, 0.3333, 0.4082], ["N", 0.8333, 0.6667, 0.4082], ["N", 0.8333, 0.1667, 0.4082], ["Ga", 0.0, 0.5, 0.3675], ["Ga", 0.1667, 0.8333, 0.3675], ["Ga", 0.0, 0.0, 0.3675], ["Ga", 0.1667, 0.3333, 0.3675], ["Ga", 0.3333, 0.6667, 0.3675], ["Ga", 0.3333, 0.1667, 0.3675], ["Ga", 0.5, 0.5, 0.3675], ["Ga", 0.6667, 0.8333, 0.3675], ["Ga", 0.5, 0.0, 0.3675], ["Ga", 0.6667, 0.3333, 0.3675], ["Ga", 0.8333, 0.6667, 0.3675], ["Ga", 0.8333, 0.1667, 0.3675], ["N", 0.1667, 0.6667, 0.3541], ["N", 0.3333, 1.0, 0.3541], ["N", 0.1667, 0.1667, 0.3541], ["N", 0.3333, 0.5, 0.3541], ["N", 0.5, 0.8333, 0.3541], ["N", 0.5, 0.3333, 0.3541], ["N", 0.6667, 0.6667, 0.3541], ["N", 0.8333, 1.0, 0.3541], ["N", 0.6667, 0.1667, 0.3541], ["N", 0.8333, 0.5, 0.3541], ["N", 0.0, 0.8333, 0.3541], ["N", 1.0, 0.3333, 0.3541], ["H", 0.3333, 1.0, 0.3329], ["H", 0.1667, 0.1667, 0.3329], ["H", 0.3333, 0.5, 0.3329], ["H", 0.5, 0.8333, 0.3329], ["H", 0.6667, 0.6667, 0.3329], ["H", 0.6667, 0.1667, 0.3329], ["H", 0.8333, 0.5, 0.3329], ["H", 0.0, 0.8333, 0.3329], ["H", 1.0, 0.3333, 0.3329], ["Ga", 0.994, 0.4955, 0.0007], ["Ga", 0.1602, 0.8256, 0.997], ["Ga", 0.9992, 0.0016, 0.0101], ["Ga", 0.1663, 0.342, 0.9986], ["Ga", 0.3368, 0.6728, 0.9957], ["Ga", 0.3217, 0.1564, 0.9981], ["Ga", 0.4924, 0.4927, 0.9976], ["Ga", 0.6637, 0.8271, 0.9987], ["Ga", 0.4976, 0.9998, 0.9989], ["Ga", 0.6639, 0.3315, 0.007], ["Ga", 0.8278, 0.6665, 0.9995], ["Ga", 0.831, 0.1617, 0.0002], ["N", 0.1639, 0.6633, 0.012], ["N", 0.3263, 0.9936, 0.012], ["N", 0.1657, 0.1726, 0.0137], ["N", 0.3337, 0.504, 0.0122], ["N", 0.5027, 0.8365, 0.0127], ["N", 0.4912, 0.3244, 0.0123], ["N", 0.6591, 0.6593, 0.0128], ["N", 0.828, 0.9946, 0.0145], ["N", 0.6665, 0.1657, 0.0138], ["N", 0.8291, 0.5017, 0.0142], ["N", 0.9975, 0.8315, 0.0134], ["N", 0.9962, 0.3295, 0.0135], ["Ga", 0.168, 0.6668, 0.0529], ["Ga", 0.3322, 0.9986, 0.053], ["Ga", 0.1697, 0.1708, 0.0549], ["Ga", 0.3339, 0.502, 0.0529], ["Ga", 0.4997, 0.833, 0.0531], ["Ga", 0.4973, 0.3329, 0.0541], ["Ga", 0.6652, 0.6656, 0.0534], ["Ga", 0.8297, 0.9988, 0.0553], ["Ga", 0.6663, 0.1646, 0.0547], ["Ga", 0.8345, 0.5016, 0.055], ["Ga", 0.0005, 0.8303, 0.0548], ["Ga", 0.0002, 0.333, 0.0539], ["N", 0.0, 0.5, 0.0673], ["N", 0.1667, 0.8333, 0.0673], ["N", 0.0, 0.0, 0.0673], ["N", 0.1667, 0.3333, 0.0673], ["N", 0.3333, 0.6667, 0.0673], ["N", 0.3333, 0.1667, 0.0673], ["N", 0.5, 0.5, 0.0673], ["N", 0.6667, 0.8333, 0.0673], ["N", 0.5, 0.0, 0.0673], ["N", 0.6667, 0.3333, 0.0673], ["N", 0.8333, 0.6667, 0.0673], ["N", 0.8333, 0.1667, 0.0673], ["Ga", 0.0, 0.5, 0.108], ["Ga", 0.1667, 0.8333, 0.108], ["Ga", 0.0, 0.0, 0.108], ["Ga", 0.1667, 0.3333, 0.108], ["Ga", 0.3333, 0.6667, 0.108], ["Ga", 0.3333, 0.1667, 0.108], ["Ga", 0.5, 0.5, 0.108], ["Ga", 0.6667, 0.8333, 0.108], ["Ga", 0.5, 0.0, 0.108], ["Ga", 0.6667, 0.3333, 0.108], ["Ga", 0.8333, 0.6667, 0.108], ["Ga", 0.8333, 0.1667, 0.108], ["N", 0.1667, 0.6667, 0.1213], ["N", 0.3333, 1.0, 0.1213], ["N", 0.1667, 0.1667, 0.1213], ["N", 0.3333, 0.5, 0.1213], ["N", 0.5, 0.8333, 0.1213], ["N", 0.5, 0.3333, 0.1213], ["N", 0.6667, 0.6667, 0.1213], ["N", 0.8333, 1.0, 0.1213], ["N", 0.6667, 0.1667, 0.1213], ["N", 0.8333, 0.5, 0.1213], ["N", 0.0, 0.8333, 0.1213], ["N", 1.0, 0.3333, 0.1213], ["Ga", 0.1667, 0.6667, 0.162], ["Ga", 0.3333, 1.0, 0.162], ["Ga", 0.1667, 0.1667, 0.162], ["Ga", 0.3333, 0.5, 0.162], ["Ga", 0.5, 0.8333, 0.162], ["Ga", 0.5, 0.3333, 0.162], ["Ga", 0.6667, 0.6667, 0.162], ["Ga", 0.8333, 1.0, 0.162], ["Ga", 0.6667, 0.1667, 0.162], ["Ga", 0.8333, 0.5, 0.162], ["Ga", 0.0, 0.8333, 0.162], ["Ga", 1.0, 0.3333, 0.162], ["N", 0.0, 0.5, 0.1753], ["N", 0.1667, 0.8333, 0.1753], ["N", 0.0, 0.0, 0.1753], ["N", 0.1667, 0.3333, 0.1753], ["N", 0.3333, 0.6667, 0.1753], ["N", 0.3333, 0.1667, 0.1753], ["N", 0.5, 0.5, 0.1753], ["N", 0.6667, 0.8333, 0.1753], ["N", 0.5, 0.0, 0.1753], ["N", 0.6667, 0.3333, 0.1753], ["N", 0.8333, 0.6667, 0.1753], ["N", 0.8333, 0.1667, 0.1753], ["Ga", 0.0, 0.5, 0.216], ["Ga", 0.1667, 0.8333, 0.216], ["Ga", 0.0, 0.0, 0.216], ["Ga", 0.1667, 0.3333, 0.216], ["Ga", 0.3333, 0.6667, 0.216], ["Ga", 0.3333, 0.1667, 0.216], ["Ga", 0.5, 0.5, 0.216], ["Ga", 0.6667, 0.8333, 0.216], ["Ga", 0.5, 0.0, 0.216], ["Ga", 0.6667, 0.3333, 0.216], ["Ga", 0.8333, 0.6667, 0.216], ["Ga", 0.8333, 0.1667, 0.216], ["N", 0.1667, 0.6667, 0.2294], ["N", 0.3333, 1.0, 0.2294], ["N", 0.1667, 0.1667, 0.2294], ["N", 0.3333, 0.5, 0.2294], ["N", 0.5, 0.8333, 0.2294], ["N", 0.5, 0.3333, 0.2294], ["N", 0.6667, 0.6667, 0.2294], ["N", 0.8333, 1.0, 0.2294], ["N", 0.6667, 0.1667, 0.2294], ["N", 0.8333, 0.5, 0.2294], ["N", 0.0, 0.8333, 0.2294], ["N", 1.0, 0.3333, 0.2294], ["H", 0.3333, 1.0, 0.2506], ["H", 0.1667, 0.1667, 0.2506], ["H", 0.3333, 0.5, 0.2506], ["H", 0.5, 0.8333, 0.2506], ["H", 0.6667, 0.6667, 0.2506], ["H", 0.6667, 0.1667, 0.2506], ["H", 0.8333, 0.5, 0.2506], ["H", 0.0, 0.8333, 0.2506], ["H", 1.0, 0.3333, 0.2506], ["O", 0.8292, 0.131, 0.9628], ["O", 0.4906, 0.8793, 0.9021], ["Y", 0.8979, 0.1061, 0.8826], ["Sr", 0.8633, 0.2121, 0.6432], ["N", 0.3614, 0.2043, 0.8974], ["N", 0.2221, 0.2631, 0.7299], ["Y", 0.1049, 0.362, 0.7148], ["Y", 0.2275, 0.6213, 0.7705], ["Y", 0.1982, 0.717, 0.8498], ["Sr", 0.1934, 0.8849, 0.6476], ["Sr", 0.2945, 0.6116, 0.9167], ["O", 0.3374, 0.9476, 0.8558], ["Y", 0.7712, 0.0088, 0.7069], ["O", 0.8346, 0.5316, 0.7228], ["O", 0.5649, 0.2634, 0.7237], ["N", 0.7622, 0.5466, 0.9035], ["O", 0.8296, 0.674, 0.9614], ["O", 0.7671, 0.8498, 0.9023], ["O", 0.4829, 0.4625, 0.9597], ["Y", 0.87, 0.7291, 0.8767], ["O", 0.4776, 0.3696, 0.7825], ["Y", 0.9727, 0.3101, 0.9384], ["O", 0.6215, 0.2736, 0.8545], ["O", 0.9821, 0.847, 0.8054], ["Sr", 0.5225, 0.2049, 0.6489], ["Sr", 0.0923, 0.6607, 0.7104], ["Y", 0.9057, 0.2809, 0.7767], ["O", 0.1685, 0.3645, 0.9603], ["Y", 0.5613, 0.059, 0.8724], ["N", 0.149, 0.6974, 0.8049], ["O", 0.7429, 0.6407, 0.781], ["N", 0.3982, 0.6467, 0.6239], ["O", 0.4803, 0.5542, 0.9018], ["Y", 0.1, 0.0473, 0.7116], ["Y", 0.2412, 0.2304, 0.7765], ["Y", 0.7751, 0.3176, 0.7073], ["O", 0.0312, 0.4978, 0.9098], ["O", 0.2838, 0.7493, 0.6698], ["N", 0.9541, 0.6107, 0.8529], ["Y", 0.509, 0.54, 0.6463], ["Y", 0.9635, 0.6227, 0.9358], ["Sr", 0.8575, 0.8725, 0.6484], ["N", 0.8642, 0.8764, 0.7194], ["O", 0.6893, 0.8276, 0.9607], ["O", 0.6983, 0.7168, 0.842], ["O", 0.2407, 0.8094, 0.7486], ["Y", 0.5779, 0.9165, 0.7786], ["N", 0.7636, 0.3624, 0.7889], ["Y", 0.5406, 0.5736, 0.8056], ["Y", 0.8607, 0.4112, 0.8766], ["O", 0.3147, 0.4239, 0.6717], ["O", 0.615, 0.7442, 0.6771], ["Y", 0.8598, 0.9376, 0.8264], ["O", 0.9828, 0.3146, 0.8607], ["O", 0.7529, 0.1672, 0.904], ["O", 0.4706, 0.0333, 0.7849], ["O", 0.0676, 0.0133, 0.622], ["Y", 0.6698, 0.4446, 0.7568], ["Y", 0.648, 0.6322, 0.9346], ["O", 0.2647, 0.1277, 0.9612], ["Y", 0.8867, 0.8613, 0.765], ["O", 0.1193, 0.3198, 0.7967], ["O", 0.9544, 0.7257, 0.6721], ["N", 0.4005, 0.3356, 0.6175], ["Y", 0.2173, 0.9159, 0.7883], ["Y", 0.9145, 0.6096, 0.8086], ["Y", 0.7633, 0.6583, 0.7007], ["O", 0.1079, 0.3278, 0.6232], ["O", 0.7346, 0.3306, 0.6211], ["O", 0.1199, 0.0037, 0.7575], ["Y", 0.1957, 0.541, 0.6491], ["Y", 0.1968, 0.2142, 0.6476], ["Y", 0.4843, 0.6769, 0.7263], ["O", 0.3631, 0.715, 0.9593], ["O", 0.4149, 0.4163, 0.8393], ["O", 0.5162, 0.035, 0.9616], ["Y", 0.2948, 0.2928, 0.9343], ["O", 0.9887, 0.1262, 0.679], ["N", 0.4315, 0.9806, 0.6241], ["O", 0.0396, 0.4516, 0.7504], ["O", 0.6896, 0.976, 0.8523], ["O", 0.2683, 0.5787, 0.721], ["O", 0.9464, 0.463, 0.9641], ["O", 0.778, 0.6541, 0.6216], ["O", 0.5664, 0.536, 0.7251], ["Y", 0.6393, 0.9716, 0.9384], ["O", 0.5787, 0.91, 0.7328], ["O", 0.8591, 0.2026, 0.7309], ["N", 0.0414, 0.0906, 0.8509], ["O", 0.6419, 0.4608, 0.6699], ["O", 0.7038, 0.9278, 0.622], ["Sr", 0.4257, 0.0085, 0.7232], ["O", 0.6765, 0.1179, 0.6794], ["Y", 0.5591, 0.7517, 0.873], ["Y", 0.1664, 0.3292, 0.8413], ["Sr", 0.9747, 0.9455, 0.9402], ["Y", 0.5255, 0.2254, 0.8098], ["O", 0.0703, 0.8677, 0.8997], ["Y", 0.2081, 0.0443, 0.8685], ["Y", 0.5233, 0.3967, 0.877], ["O", 0.0525, 0.1759, 0.9168], ["O", 0.1244, 0.8111, 0.9593], ["O", 0.8081, 0.9959, 0.7854], ["O", 0.9747, 0.4221, 0.6789], ["O", 0.2923, 0.1203, 0.8095], ["O", 0.0403, 0.566, 0.6222], ["Sr", 0.3197, 0.9755, 0.9325], ["Y", 0.8508, 0.5354, 0.6452], ["N", 0.4628, 0.6856, 0.7765], ["Y", 0.4167, 0.3301, 0.705], ["Y", 0.5009, 0.8519, 0.648], ["N", 0.2824, 0.1122, 0.6802], ["O", 0.3329, 0.6366, 0.8606]]}, "structure_after_r2scan": {"lattice_angstrom": [[9.567, 5.524, 0.0], [-9.567, 5.524, 0.0], [0.0, 0.0, 48.085]], "sites_fractional": [["Ga", 0.01, 0.5128, 0.5847], ["Ga", 0.1751, 0.8376, 0.5766], ["Ga", 0.0192, 0.0058, 0.5849], ["Ga", 0.1642, 0.3349, 0.5859], ["Ga", 0.3538, 0.6662, 0.587], ["Ga", 0.3491, 0.1928, 0.5861], ["Ga", 0.4872, 0.4789, 0.5849], ["Ga", 0.671, 0.8449, 0.5864], ["Ga", 0.4909, 0.9967, 0.5879], ["Ga", 0.6819, 0.3337, 0.5846], ["Ga", 0.8235, 0.6646, 0.5838], ["Ga", 0.8344, 0.1644, 0.5749], ["N", 0.1822, 0.672, 0.5707], ["N", 0.3346, 0.0136, 0.5704], ["N", 0.1741, 0.1754, 0.5707], ["N", 0.3302, 0.4936, 0.5701], ["N", 0.505, 0.8393, 0.571], ["N", 0.5198, 0.3368, 0.5684], ["N", 0.6566, 0.6666, 0.5721], ["N", 0.8469, 0.0015, 0.5704], ["N", 0.6642, 0.1601, 0.5702], ["N", 0.8414, 0.5068, 0.5706], ["N", 0.9999, 0.8302, 0.5708], ["N", 1.0, 0.3395, 0.5705], ["Ga", 0.1696, 0.6658, 0.5295], ["Ga", 0.3362, 0.0049, 0.5297], ["Ga", 0.1686, 0.1687, 0.5303], ["Ga", 0.3331, 0.4993, 0.5301], ["Ga", 0.5003, 0.834, 0.5308], ["Ga", 0.5024, 0.334, 0.5292], ["Ga", 0.6633, 0.666, 0.5309], ["Ga", 0.8345, 0.997, 0.5292], ["Ga", 0.663, 0.1656, 0.5293], ["Ga", 0.8338, 0.5006, 0.5301], ["Ga", 0.9983, 0.8326, 0.5294], ["Ga", 0.0029, 0.3366, 0.5292], ["N", 0.0, 0.5, 0.5162], ["N", 0.1667, 0.8333, 0.5162], ["N", 0.0, 0.0, 0.5162], ["N", 0.1667, 0.3333, 0.5162], ["N", 0.3333, 0.6667, 0.5162], ["N", 0.3333, 0.1667, 0.5162], ["N", 0.5, 0.5, 0.5162], ["N", 0.6667, 0.8333, 0.5162], ["N", 0.5, 0.0, 0.5162], ["N", 0.6667, 0.3333, 0.5162], ["N", 0.8333, 0.6667, 0.5162], ["N", 0.8333, 0.1667, 0.5162], ["Ga", 0.0, 0.5, 0.4755], ["Ga", 0.1667, 0.8333, 0.4755], ["Ga", 0.0, 0.0, 0.4755], ["Ga", 0.1667, 0.3333, 0.4755], ["Ga", 0.3333, 0.6667, 0.4755], ["Ga", 0.3333, 0.1667, 0.4755], ["Ga", 0.5, 0.5, 0.4755], ["Ga", 0.6667, 0.8333, 0.4755], ["Ga", 0.5, 0.0, 0.4755], ["Ga", 0.6667, 0.3333, 0.4755], ["Ga", 0.8333, 0.6667, 0.4755], ["Ga", 0.8333, 0.1667, 0.4755], ["N", 0.1667, 0.6667, 0.4622], ["N", 0.3333, 1.0, 0.4622], ["N", 0.1667, 0.1667, 0.4622], ["N", 0.3333, 0.5, 0.4622], ["N", 0.5, 0.8333, 0.4622], ["N", 0.5, 0.3333, 0.4622], ["N", 0.6667, 0.6667, 0.4622], ["N", 0.8333, 1.0, 0.4622], ["N", 0.6667, 0.1667, 0.4622], ["N", 0.8333, 0.5, 0.4622], ["N", 0.0, 0.8333, 0.4622], ["N", 1.0, 0.3333, 0.4622], ["Ga", 0.1667, 0.6667, 0.4215], ["Ga", 0.3333, 1.0, 0.4215], ["Ga", 0.1667, 0.1667, 0.4215], ["Ga", 0.3333, 0.5, 0.4215], ["Ga", 0.5, 0.8333, 0.4215], ["Ga", 0.5, 0.3333, 0.4215], ["Ga", 0.6667, 0.6667, 0.4215], ["Ga", 0.8333, 1.0, 0.4215], ["Ga", 0.6667, 0.1667, 0.4215], ["Ga", 0.8333, 0.5, 0.4215], ["Ga", 0.0, 0.8333, 0.4215], ["Ga", 1.0, 0.3333, 0.4215], ["N", 0.0, 0.5, 0.4082], ["N", 0.1667, 0.8333, 0.4082], ["N", 0.0, 0.0, 0.4082], ["N", 0.1667, 0.3333, 0.4082], ["N", 0.3333, 0.6667, 0.4082], ["N", 0.3333, 0.1667, 0.4082], ["N", 0.5, 0.5, 0.4082], ["N", 0.6667, 0.8333, 0.4082], ["N", 0.5, 0.0, 0.4082], ["N", 0.6667, 0.3333, 0.4082], ["N", 0.8333, 0.6667, 0.4082], ["N", 0.8333, 0.1667, 0.4082], ["Ga", 0.0, 0.5, 0.3675], ["Ga", 0.1667, 0.8333, 0.3675], ["Ga", 0.0, 0.0, 0.3675], ["Ga", 0.1667, 0.3333, 0.3675], ["Ga", 0.3333, 0.6667, 0.3675], ["Ga", 0.3333, 0.1667, 0.3675], ["Ga", 0.5, 0.5, 0.3675], ["Ga", 0.6667, 0.8333, 0.3675], ["Ga", 0.5, 0.0, 0.3675], ["Ga", 0.6667, 0.3333, 0.3675], ["Ga", 0.8333, 0.6667, 0.3675], ["Ga", 0.8333, 0.1667, 0.3675], ["N", 0.1667, 0.6667, 0.3541], ["N", 0.3333, 1.0, 0.3541], ["N", 0.1667, 0.1667, 0.3541], ["N", 0.3333, 0.5, 0.3541], ["N", 0.5, 0.8333, 0.3541], ["N", 0.5, 0.3333, 0.3541], ["N", 0.6667, 0.6667, 0.3541], ["N", 0.8333, 1.0, 0.3541], ["N", 0.6667, 0.1667, 0.3541], ["N", 0.8333, 0.5, 0.3541], ["N", 0.0, 0.8333, 0.3541], ["N", 1.0, 0.3333, 0.3541], ["H", 0.3333, 1.0, 0.3329], ["H", 0.1667, 0.1667, 0.3329], ["H", 0.3333, 0.5, 0.3329], ["H", 0.5, 0.8333, 0.3329], ["H", 0.6667, 0.6667, 0.3329], ["H", 0.6667, 0.1667, 0.3329], ["H", 0.8333, 0.5, 0.3329], ["H", 0.0, 0.8333, 0.3329], ["H", 1.0, 0.3333, 0.3329], ["Ga", 0.9919, 0.4934, 0.0006], ["Ga", 0.1587, 0.8251, 0.9965], ["Ga", 0.9984, 0.0015, 0.0093], ["Ga", 0.166, 0.3417, 0.9981], ["Ga", 0.3333, 0.6719, 0.9959], ["Ga", 0.3217, 0.1563, 0.9977], ["Ga", 0.4916, 0.4924, 0.9976], ["Ga", 0.6614, 0.8253, 0.9986], ["Ga", 0.4964, 0.9984, 0.998], ["Ga", 0.6637, 0.3311, 0.006], ["Ga", 0.8265, 0.6656, 0.9995], ["Ga", 0.8299, 0.1605, 0.0002], ["N", 0.1608, 0.6623, 0.0121], ["N", 0.3258, 0.993, 0.0118], ["N", 0.1654, 0.1722, 0.0134], ["N", 0.3327, 0.5035, 0.0122], ["N", 0.501, 0.8356, 0.0127], ["N", 0.4913, 0.324, 0.0123], ["N", 0.6583, 0.6586, 0.013], ["N", 0.8269, 0.9931, 0.0145], ["N", 0.6651, 0.1648, 0.0135], ["N", 0.828, 0.5009, 0.0143], ["N", 0.9965, 0.8314, 0.0133], ["N", 0.9958, 0.3284, 0.0135], ["Ga", 0.1673, 0.6667, 0.0527], ["Ga", 0.3322, 0.9985, 0.0526], ["Ga", 0.1694, 0.1708, 0.0544], ["Ga", 0.3336, 0.502, 0.0527], ["Ga", 0.4995, 0.8331, 0.0529], ["Ga", 0.4973, 0.3327, 0.0538], ["Ga", 0.6649, 0.6655, 0.0532], ["Ga", 0.8297, 0.9986, 0.055], ["Ga", 0.666, 0.1647, 0.0543], ["Ga", 0.8341, 0.5014, 0.0547], ["Ga", 0.0003, 0.8305, 0.0544], ["Ga", 0.0003, 0.3329, 0.0537], ["N", 0.0, 0.5, 0.0673], ["N", 0.1667, 0.8333, 0.0673], ["N", 0.0, 0.0, 0.0673], ["N", 0.1667, 0.3333, 0.0673], ["N", 0.3333, 0.6667, 0.0673], ["N", 0.3333, 0.1667, 0.0673], ["N", 0.5, 0.5, 0.0673], ["N", 0.6667, 0.8333, 0.0673], ["N", 0.5, 0.0, 0.0673], ["N", 0.6667, 0.3333, 0.0673], ["N", 0.8333, 0.6667, 0.0673], ["N", 0.8333, 0.1667, 0.0673], ["Ga", 0.0, 0.5, 0.108], ["Ga", 0.1667, 0.8333, 0.108], ["Ga", 0.0, 0.0, 0.108], ["Ga", 0.1667, 0.3333, 0.108], ["Ga", 0.3333, 0.6667, 0.108], ["Ga", 0.3333, 0.1667, 0.108], ["Ga", 0.5, 0.5, 0.108], ["Ga", 0.6667, 0.8333, 0.108], ["Ga", 0.5, 0.0, 0.108], ["Ga", 0.6667, 0.3333, 0.108], ["Ga", 0.8333, 0.6667, 0.108], ["Ga", 0.8333, 0.1667, 0.108], ["N", 0.1667, 0.6667, 0.1213], ["N", 0.3333, 1.0, 0.1213], ["N", 0.1667, 0.1667, 0.1213], ["N", 0.3333, 0.5, 0.1213], ["N", 0.5, 0.8333, 0.1213], ["N", 0.5, 0.3333, 0.1213], ["N", 0.6667, 0.6667, 0.1213], ["N", 0.8333, 1.0, 0.1213], ["N", 0.6667, 0.1667, 0.1213], ["N", 0.8333, 0.5, 0.1213], ["N", 0.0, 0.8333, 0.1213], ["N", 1.0, 0.3333, 0.1213], ["Ga", 0.1667, 0.6667, 0.162], ["Ga", 0.3333, 1.0, 0.162], ["Ga", 0.1667, 0.1667, 0.162], ["Ga", 0.3333, 0.5, 0.162], ["Ga", 0.5, 0.8333, 0.162], ["Ga", 0.5, 0.3333, 0.162], ["Ga", 0.6667, 0.6667, 0.162], ["Ga", 0.8333, 1.0, 0.162], ["Ga", 0.6667, 0.1667, 0.162], ["Ga", 0.8333, 0.5, 0.162], ["Ga", 0.0, 0.8333, 0.162], ["Ga", 1.0, 0.3333, 0.162], ["N", 0.0, 0.5, 0.1753], ["N", 0.1667, 0.8333, 0.1753], ["N", 0.0, 0.0, 0.1753], ["N", 0.1667, 0.3333, 0.1753], ["N", 0.3333, 0.6667, 0.1753], ["N", 0.3333, 0.1667, 0.1753], ["N", 0.5, 0.5, 0.1753], ["N", 0.6667, 0.8333, 0.1753], ["N", 0.5, 0.0, 0.1753], ["N", 0.6667, 0.3333, 0.1753], ["N", 0.8333, 0.6667, 0.1753], ["N", 0.8333, 0.1667, 0.1753], ["Ga", 0.0, 0.5, 0.216], ["Ga", 0.1667, 0.8333, 0.216], ["Ga", 0.0, 0.0, 0.216], ["Ga", 0.1667, 0.3333, 0.216], ["Ga", 0.3333, 0.6667, 0.216], ["Ga", 0.3333, 0.1667, 0.216], ["Ga", 0.5, 0.5, 0.216], ["Ga", 0.6667, 0.8333, 0.216], ["Ga", 0.5, 0.0, 0.216], ["Ga", 0.6667, 0.3333, 0.216], ["Ga", 0.8333, 0.6667, 0.216], ["Ga", 0.8333, 0.1667, 0.216], ["N", 0.1667, 0.6667, 0.2294], ["N", 0.3333, 1.0, 0.2294], ["N", 0.1667, 0.1667, 0.2294], ["N", 0.3333, 0.5, 0.2294], ["N", 0.5, 0.8333, 0.2294], ["N", 0.5, 0.3333, 0.2294], ["N", 0.6667, 0.6667, 0.2294], ["N", 0.8333, 1.0, 0.2294], ["N", 0.6667, 0.1667, 0.2294], ["N", 0.8333, 0.5, 0.2294], ["N", 0.0, 0.8333, 0.2294], ["N", 1.0, 0.3333, 0.2294], ["H", 0.3333, 1.0, 0.2506], ["H", 0.1667, 0.1667, 0.2506], ["H", 0.3333, 0.5, 0.2506], ["H", 0.5, 0.8333, 0.2506], ["H", 0.6667, 0.6667, 0.2506], ["H", 0.6667, 0.1667, 0.2506], ["H", 0.8333, 0.5, 0.2506], ["H", 0.0, 0.8333, 0.2506], ["H", 1.0, 0.3333, 0.2506], ["O", 0.8275, 0.1264, 0.9631], ["O", 0.4907, 0.8648, 0.9018], ["Y", 0.9065, 0.1094, 0.8812], ["Sr", 0.8683, 0.205, 0.644], ["N", 0.356, 0.1962, 0.8965], ["N", 0.2311, 0.2562, 0.7316], ["Y", 0.1208, 0.3584, 0.7144], ["Y", 0.2336, 0.6101, 0.7713], ["Y", 0.1947, 0.7022, 0.851], ["Sr", 0.1973, 0.8799, 0.6488], ["Sr", 0.2923, 0.6032, 0.9175], ["O", 0.3385, 0.9322, 0.8566], ["Y", 0.7775, 0.0004, 0.7075], ["O", 0.8417, 0.5251, 0.7229], ["O", 0.5742, 0.2566, 0.7235], ["N", 0.7636, 0.538, 0.9039], ["O", 0.8271, 0.6693, 0.9616], ["O", 0.7591, 0.8277, 0.9027], ["O", 0.4812, 0.46, 0.96], ["Y", 0.869, 0.7187, 0.8761], ["O", 0.4844, 0.3574, 0.7831], ["Y", 0.9691, 0.3033, 0.938], ["O", 0.6221, 0.2614, 0.8552], ["O", 0.9879, 0.8369, 0.8068], ["Sr", 0.529, 0.1986, 0.6507], ["Sr", 0.0997, 0.653, 0.7114], ["Y", 0.9196, 0.2778, 0.7766], ["O", 0.1674, 0.3625, 0.96], ["Y", 0.5626, 0.0455, 0.8719], ["N", 0.1527, 0.6828, 0.8059], ["O", 0.7505, 0.6307, 0.7814], ["N", 0.3997, 0.6402, 0.6242], ["O", 0.474, 0.5374, 0.9024], ["Y", 0.1071, 0.0414, 0.713], ["Y", 0.2481, 0.2221, 0.7787], ["Y", 0.7891, 0.3109, 0.7089], ["O", 0.0303, 0.493, 0.9105], ["O", 0.2867, 0.742, 0.6699], ["N", 0.9521, 0.5995, 0.853], ["Y", 0.5085, 0.5336, 0.6478], ["Y", 0.9603, 0.6151, 0.9359], ["Sr", 0.8621, 0.8674, 0.6491], ["N", 0.8702, 0.868, 0.7203], ["O", 0.6793, 0.8195, 0.9608], ["O", 0.6983, 0.7057, 0.8424], ["O", 0.2456, 0.7988, 0.75], ["Y", 0.5879, 0.9107, 0.7794], ["N", 0.7704, 0.3512, 0.789], ["Y", 0.549, 0.5649, 0.8055], ["Y", 0.8582, 0.4041, 0.8768], ["O", 0.3131, 0.4152, 0.673], ["O", 0.6195, 0.7381, 0.6773], ["Y", 0.8631, 0.9279, 0.8269], ["O", 0.991, 0.3164, 0.8622], ["O", 0.7523, 0.1552, 0.904], ["O", 0.4749, 0.0225, 0.7852], ["O", 0.0696, 0.0095, 0.6221], ["Y", 0.6765, 0.4358, 0.7568], ["Y", 0.6484, 0.6273, 0.9339], ["O", 0.2672, 0.1278, 0.9609], ["Y", 0.8956, 0.8518, 0.7658], ["O", 0.1375, 0.3298, 0.7972], ["O", 0.9586, 0.7188, 0.6723], ["N", 0.4029, 0.3314, 0.6181], ["Y", 0.2233, 0.9043, 0.7897], ["Y", 0.9196, 0.5994, 0.8086], ["Y", 0.7693, 0.6514, 0.7012], ["O", 0.111, 0.3223, 0.6234], ["O", 0.7364, 0.3259, 0.6213], ["O", 0.129, 0.9959, 0.759], ["Y", 0.1953, 0.5341, 0.6493], ["Y", 0.1991, 0.2072, 0.6486], ["Y", 0.4936, 0.6714, 0.7281], ["O", 0.3497, 0.7126, 0.9598], ["O", 0.4213, 0.4123, 0.8396], ["O", 0.5155, 0.031, 0.9608], ["Y", 0.296, 0.2911, 0.9331], ["O", 0.9963, 0.1193, 0.6794], ["N", 0.4366, 0.9767, 0.6249], ["O", 0.045, 0.446, 0.7491], ["O", 0.6918, 0.965, 0.8524], ["O", 0.2792, 0.5741, 0.7218], ["O", 0.9385, 0.454, 0.9645], ["O", 0.7877, 0.6532, 0.6216], ["O", 0.5738, 0.5284, 0.7257], ["Y", 0.6408, 0.9681, 0.9375], ["O", 0.587, 0.9044, 0.7337], ["O", 0.868, 0.192, 0.7319], ["N", 0.0448, 0.0901, 0.8497], ["O", 0.6438, 0.4581, 0.6698], ["O", 0.7065, 0.9203, 0.6225], ["Sr", 0.4336, 0.0022, 0.7264], ["O", 0.6887, 0.1154, 0.6804], ["Y", 0.5558, 0.736, 0.8728], ["Y", 0.1819, 0.3464, 0.8424], ["Sr", 0.9782, 0.9394, 0.9379], ["Y", 0.5361, 0.2166, 0.8099], ["O", 0.0716, 0.8643, 0.8977], ["Y", 0.2138, 0.0415, 0.8648], ["Y", 0.5244, 0.3859, 0.877], ["O", 0.0506, 0.1719, 0.9172], ["O", 0.1199, 0.8114, 0.9591], ["O", 0.8166, 0.9856, 0.7859], ["O", 0.9841, 0.4153, 0.6793], ["O", 0.3003, 0.1097, 0.812], ["O", 0.0418, 0.56, 0.6223], ["Sr", 0.3175, 0.972, 0.9314], ["Y", 0.8527, 0.5303, 0.6454], ["N", 0.4732, 0.6803, 0.7774], ["Y", 0.4235, 0.3227, 0.7061], ["Y", 0.5023, 0.8444, 0.6485], ["N", 0.286, 0.1063, 0.6806], ["O", 0.3219, 0.6096, 0.861]]}, "definitions": "The barrier for holes is the channel's valence edge less the insulator's, and that for electrons is the insulator's conduction edge less the channel's. By our own rule, the glass's valence edge passes over one filled level for every 20 anions, which in oxides usually puts it 0.2 to 0.7 eV under the highest, and with nitrogen can put it further. Its conduction edge passes over up to as many empty levels that are spread over fewer than ten atoms.", "run_times": ["r²SCAN and HSE06 on the channel's crystal (4 atoms): 11 s on 16 vCPUs (Intel Xeon).", "melt, quench and vibrations of the glass with PET-MAD, 6 runs (100 atoms): 846 to 2,064 s each on 4 vCPUs (AMD EPYC, Intel Xeon).", "r²SCAN relaxation of the glass in the DFT code, 6 runs (100 atoms): 187 to 1,008 s each on 16 vCPUs (Intel Xeon).", "levels of the glass in the DFT code, once with HSE06 and twice with dielectric-dependent PBE0, 6 runs (100 atoms): 358 to 815 s each on 16 vCPUs (Intel Xeon).", "melt and quench of the insulator on the channel with PET-MAD, 10 runs (281 atoms): 1,152 to 2,495 s each on 16 vCPUs (AMD EPYC, Intel Xeon).", "r²SCAN relaxation of the stack in the DFT code, 10 runs (371 atoms): 714 to 1,581 s each on 16 vCPUs (Intel Xeon)."]}